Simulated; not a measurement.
{"formula": "NaNiF3", "space_group": "Pnma", "property": "surface energy and band edges", "of": {"face": "(1 0 0)", "termination": "2 F, with Na at 0.76 Å beneath it as cut"}, "method": {"name": "r²SCAN+U (U = 2.4 eV on Ni) on a slab, with HSE06 for the band edges that are marked so", "program": "dft", "known_error": "Magnets with a gap are untested, and on ten faces of other crystals ionisation energies were on average 0.8 eV too low in r²SCAN and 0.4 eV off in HSE06, and up to 1.7 and 1.1 too low. No slab in those tests had a U."}, "notes": ["The slab was started in the crystal's magnetic order, and no other was tried at the face.", "The band edges are the crystal's own, and leave out the face's states in the gap.", "The moments are sizes, for each element's outermost atoms, however deep those lie. Each is within a sphere whose radius is about 0.4 of its atom's shortest bond, so a change in that bond at the face changes the value by that alone.", "The cut breaks 14.7 Na–F (2.32 to 2.51 Å) and 9.8 Ni–F (2.01 Å) bonds per nm², for the two new faces together.", "With a U, the d or f electrons at a face may have several states, and no other was sought.", "The slab is bare and stoichiometric. A learned potential (PET-OMat) chose its cut and starting positions, from which r²SCAN+U relaxed it, with its middle held. A reconstruction may have been missed.", "The remaining notes are on the crystal's structure and ground state.", "In our tests on five chlorides and bromides, the gap in r²SCAN with a U was up to 1.5 eV too narrow. We have tested no fluoride, whose gap may be several eV too narrow.", "r²SCAN+U can choose the wrong magnetic order, or give one to a crystal that really has none."], "values": {"surface_energy_J_per_m2": 0.81, "ionisation_energy_eV": 7.91, "electron_affinity_eV": 2.8, "ionisation_energy_hse06_eV": 8.51, "electron_affinity_hse06_eV": 2.24, "gap_at_face_eV": 4.36, "filled_surface_states_above_valence_top_eV": 0.26, "empty_surface_states_below_conduction_bottom_eV": 0.5, "tensile_surface_stress_averaged_over_directions_N_per_m": -0.1, "outer_atoms_move_out_from_slab_middle_A": {"F": -0.18}, "moment_within_spheres_of_topmost_atoms_μB": {"Ni": 1.69}, "their_moment_within_spheres_in_the_crystal_μB": {"Ni": 1.74}}, "structure": {"cell": {"a": 5.539, "b": 7.652, "c": 5.325}, "sites": [["Na", "4c", 0.0622, 0.25, 0.4819], ["Ni", "4a", 0, 0, 0], ["F", "4c", 0.4633, 0.25, 0.6073], ["F", "8d", 0.1997, 0.5557, 0.6954]], "relaxed_in": "r²SCAN+U (U = 2.4 eV on Ni)", "starting_structure": "a measured one from the Crystallography Open Database", "slab": {"atoms": 60, "thickness_A": 16.6, "surface_cell": {"a": 5.33, "b": 7.65, "gamma": 90.0}}}, "ground_state": {"method": "r²SCAN+U", "program": "dft", "energy_above_hull_meV_per_atom": 0, "magnetic_order": "antiferromagnetic"}, "run_times": {"this_property": ["The learned potential PET-OMat, first guess at the structure, which DFT may not use (20 atoms): 8 s on 4 vCPUs (Intel Xeon).", "The learned potential PET-OMat, screening and relaxations of candidate slabs, 4 runs: from 54 s (at most 96 atoms, 1 face) to 5.4 min (at most 200 atoms, 2 faces) on 16 vCPUs, summing to 11 min.", "r²SCAN+U single point, 13 runs (spin-polarised): from 12 s (40 atoms, 9 k-points, cell with vacuum) to 2.3 min (60 atoms, 16 k-points, cell with vacuum) on 16 vCPUs, summing to 9.2 min.", "r²SCAN+U relaxation in a fixed cell, 6 runs (spin-polarised, cell with vacuum): from 24 s (40 atoms, 9 k-points, 6 steps) to 2.3 min (60 atoms, 9 k-points, 5 steps) on 16 vCPUs, summing to 8.2 min.", "r²SCAN+U single point with band energies, 3 runs (60 atoms, spin-polarised, cell with vacuum): from 72 s (12 k-points, bands at 29 k-points) to 4.5 min (16 k-points, bands at 38 k-points) on 16 vCPUs, summing to 7.6 min.", "r²SCAN+U single point with band energies, 2 runs (20 atoms, bands at 1 k-point, spin-polarised): 33 s (24 k-points) and 40 s (32 k-points) on 4 vCPUs (Intel Xeon).", "HSE06 single point with band energies (20 atoms, 24 k-points, bands at 2 k-points, spin-polarised): 61 s on 16 vCPUs (Intel Xeon).", "HSE06 single point, 3 runs (40 atoms, spin-polarised, cell with vacuum): from 71 s to 3.9 min (both of those: 6 k-points) on 16 vCPUs, summing to 6.6 min.", "Together these used 12 vCPU-hours.", "These runs were for 3 cuts of its faces together."]}}